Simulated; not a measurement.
{"series": "Ions by the loss of Br from TaBr3X (X doubly bound), in the gas", "what_changes": "the ligand X", "about": "These values are gathered from the members' own records, and the series may have further members that aren't given here. A pair of members is compared in the methods that have both. The methods disagree on it if two put it in opposite orders, each by more than any stated margin, and it's otherwise too close to tell if one is within that margin. Signs are counted likewise. A percentage is null where the mean size is within the margin. Agreement between methods doesn't show that they're right.", "quantities": [{"quantity": "the threshold at 0 K of dissociative attachment, with the electron on what is lost, in eV", "methods_and_checks": ["A threshold is the least energy that an electron has to bring for the parts at rest, with no barrier or resonance calculated, and a negative one means that the step gives out energy. Single points in PySCF, in a triple-zeta basis with diffuse functions (quadruple zeta for CCSD(T)), on ωB97X-D3(BJ) structures, with a shared spin–orbit shift and, unless the value is vertical, zero-point energy. A member may never have been made. Each ion has the lowest form that any start reached. Other isomers weren't searched for, and may lie lower. Thresholds of attachment aren't checked against measurements."], "members": [{"member": "e⁻ + Ta(NEt)Br3 → Ta(NEt)Br2 + Br⁻ (X = NEt, ethylimido)", "ωB97M-V": 0.89, "PBE0-D3(BJ)": 0.99, "r²SCAN-D4": 0.98, "B2GP-PLYP-D3(BJ)": 1.17, "CCSD(T)": 0.95}, {"member": "e⁻ + Ta(NtBu)Br3 → Ta(NtBu)Br2 + Br⁻ (X = NtBu, tert-butylimido)", "ωB97M-V": 0.9, "PBE0-D3(BJ)": 1.0, "r²SCAN-D4": 0.99, "B2GP-PLYP-D3(BJ)": 1.19}], "agreement": {"margin": 0.05, "all methods": {"on_each_member's_sign": {"agree": 2, "disagree": 0}, "on_each_pair's_order": {"agree": 0, "disagree": 0, "too_close_to_tell": 1}}, "PBE0-D3(BJ) against ωB97M-V": {"on_each_member's_sign": {"agree": 2, "disagree": 0}, "on_each_pair's_order": {"agree": 0, "disagree": 0, "too_close_to_tell": 1}, "mean_difference": 0.1, "mean_absolute_difference_as_percent_of_the_mean_size": 11.2, "mean_absolute_difference_in_changes_between_members_as_percent_of_their_mean_size": null}, "r²SCAN-D4 against ωB97M-V": {"on_each_member's_sign": {"agree": 2, "disagree": 0}, "on_each_pair's_order": {"agree": 0, "disagree": 0, "too_close_to_tell": 1}, "mean_difference": 0.09, "mean_absolute_difference_as_percent_of_the_mean_size": 10.1, "mean_absolute_difference_in_changes_between_members_as_percent_of_their_mean_size": null}, "B2GP-PLYP-D3(BJ) against ωB97M-V": {"on_each_member's_sign": {"agree": 2, "disagree": 0}, "on_each_pair's_order": {"agree": 0, "disagree": 0, "too_close_to_tell": 1}, "mean_difference": 0.285, "mean_absolute_difference_as_percent_of_the_mean_size": 31.8, "mean_absolute_difference_in_changes_between_members_as_percent_of_their_mean_size": null}}}, {"quantity": "the threshold at 0 K of dissociative ionisation, in eV", "methods_and_checks": ["A threshold is the least energy that an electron has to bring for the parts at rest, with no barrier or resonance calculated, and a negative one means that the step gives out energy. Single points in PySCF, in a triple-zeta basis with diffuse functions (quadruple zeta for CCSD(T)), on ωB97X-D3(BJ) structures, with a shared spin–orbit shift and, unless the value is vertical, zero-point energy. A member may never have been made. Each ion has the lowest form that any start reached. Other isomers weren't searched for, and may lie lower. The check that follows covers only the members that are marked as within it. On 16 measured thresholds of dissociative ionisation (of halomethanes, three hydrides and three carbonyls), ωB97M-V is off by a mean of 0.25 eV (2.1%), which passes the limit of 3% that was set beforehand, as do its trends."], "members": [{"member": "e⁻ + Ta(NEt)Br3 → Ta(NEt)Br2⁺ + Br + 2 e⁻ (X = NEt, ethylimido)", "ωB97M-V": 11.82, "PBE0-D3(BJ)": 11.82, "r²SCAN-D4": 11.89, "B2GP-PLYP-D3(BJ)": 11.87, "CCSD(T)": 11.84}, {"member": "e⁻ + Ta(NtBu)Br3 → Ta(NtBu)Br2⁺ + Br + 2 e⁻ (X = NtBu, tert-butylimido)", "ωB97M-V": 11.76, "PBE0-D3(BJ)": 11.75, "r²SCAN-D4": 11.82, "B2GP-PLYP-D3(BJ)": 11.8}], "agreement": {"margin": 0.05, "all methods": {"on_each_member's_sign": {"agree": 2, "disagree": 0}, "on_each_pair's_order": {"agree": 1, "disagree": 0}}, "PBE0-D3(BJ) against ωB97M-V": {"on_each_member's_sign": {"agree": 2, "disagree": 0}, "on_each_pair's_order": {"agree": 1, "disagree": 0}, "mean_difference": -0.005, "mean_absolute_difference_as_percent_of_the_mean_size": 0.0, "mean_absolute_difference_in_changes_between_members_as_percent_of_their_mean_size": 16.7}, "r²SCAN-D4 against ωB97M-V": {"on_each_member's_sign": {"agree": 2, "disagree": 0}, "on_each_pair's_order": {"agree": 1, "disagree": 0}, "mean_difference": 0.065, "mean_absolute_difference_as_percent_of_the_mean_size": 0.6, "mean_absolute_difference_in_changes_between_members_as_percent_of_their_mean_size": 16.7}, "B2GP-PLYP-D3(BJ) against ωB97M-V": {"on_each_member's_sign": {"agree": 2, "disagree": 0}, "on_each_pair's_order": {"agree": 1, "disagree": 0}, "mean_difference": 0.045, "mean_absolute_difference_as_percent_of_the_mean_size": 0.4, "mean_absolute_difference_in_changes_between_members_as_percent_of_their_mean_size": 16.7}}}, {"quantity": "the threshold at 0 K of dissociative attachment, with the electron on what remains, in eV", "methods_and_checks": ["A threshold is the least energy that an electron has to bring for the parts at rest, with no barrier or resonance calculated, and a negative one means that the step gives out energy. Single points in PySCF, in a triple-zeta basis with diffuse functions (quadruple zeta for CCSD(T)), on ωB97X-D3(BJ) structures, with a shared spin–orbit shift and, unless the value is vertical, zero-point energy. A member may never have been made. Each ion has the lowest form that any start reached. Other isomers weren't searched for, and may lie lower. Thresholds of attachment aren't checked against measurements."], "members": [{"member": "e⁻ + Ta(NEt)Br3 → Ta(NEt)Br2⁻ + Br (X = NEt, ethylimido)", "note": "The triplet of Ta(NEt)Br2⁻ lies too close to its singlet to be sure of its spin. In ωB97M-V, Ta(NEt)Br2⁻ is a mixture of spins (⟨S²⟩ is 0.22, against 0.00 for a pure singlet), and no energy is corrected for that.", "ωB97M-V": 2.6, "PBE0-D3(BJ)": 2.86, "r²SCAN-D4": 2.92, "B2GP-PLYP-D3(BJ)": 3.03, "CCSD(T)": 2.62}, {"member": "e⁻ + Ta(NtBu)Br3 → Ta(NtBu)Br2⁻ + Br (X = NtBu, tert-butylimido)", "note": "The triplet of Ta(NtBu)Br2⁻ lies too close to its singlet to be sure of its spin. In ωB97M-V, Ta(NtBu)Br2⁻ is a mixture of spins (⟨S²⟩ is 0.21, against 0.00 for a pure singlet), and no energy is corrected for that.", "ωB97M-V": 2.57, "PBE0-D3(BJ)": 2.85, "r²SCAN-D4": 2.89, "B2GP-PLYP-D3(BJ)": 3.01}], "agreement": {"margin": 0.05, "all methods": {"on_each_member's_sign": {"agree": 2, "disagree": 0}, "on_each_pair's_order": {"agree": 0, "disagree": 0, "too_close_to_tell": 1}}, "PBE0-D3(BJ) against ωB97M-V": {"on_each_member's_sign": {"agree": 2, "disagree": 0}, "on_each_pair's_order": {"agree": 0, "disagree": 0, "too_close_to_tell": 1}, "mean_difference": 0.27, "mean_absolute_difference_as_percent_of_the_mean_size": 10.4, "mean_absolute_difference_in_changes_between_members_as_percent_of_their_mean_size": null}, "r²SCAN-D4 against ωB97M-V": {"on_each_member's_sign": {"agree": 2, "disagree": 0}, "on_each_pair's_order": {"agree": 0, "disagree": 0, "too_close_to_tell": 1}, "mean_difference": 0.32, "mean_absolute_difference_as_percent_of_the_mean_size": 12.4, "mean_absolute_difference_in_changes_between_members_as_percent_of_their_mean_size": null}, "B2GP-PLYP-D3(BJ) against ωB97M-V": {"on_each_member's_sign": {"agree": 2, "disagree": 0}, "on_each_pair's_order": {"agree": 0, "disagree": 0, "too_close_to_tell": 1}, "mean_difference": 0.435, "mean_absolute_difference_as_percent_of_the_mean_size": 16.8, "mean_absolute_difference_in_changes_between_members_as_percent_of_their_mean_size": null}}}]}